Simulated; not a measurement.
{"formula": "Sc2C", "space_group": "P-3m1", "property": "Raman spectrum", "method": {"name": "harmonic modes at Γ, from force constants by displacements in r²SCAN", "program": "The DFT code, with our own scripts for the modes and their symmetries", "known_error": "In our tests on 8 metals, half of 23 measured Raman lines were met within 2.1%, but three were 13 to 15% off."}, "notes": ["The lines' areas aren't calculated.", "Scattering by magnons is left out.", "The k-points can move a metal's low modes far: in our tests a denser mesh raised one by half in one metal, and made a large imaginary one real in another.", "The remaining notes are on the crystal's structure and ground state.", "A real form can lie above another if it is made at high pressure or temperature. DFT can also misrank two forms, as r²SCAN puts rutile above anatase, and hcp Co above bcc."], "caution": "Some of these results are doubtful; see the notes after them.", "structure": {"cell": {"a": 3.338, "c": 5.611}, "sites": [["Sc", "2d", "1/3", "2/3", 0.2185], ["C", "1a", 0, 0, 0]], "relaxed_in": "r²SCAN", "starting_structure": "a calculated one from the Materials Project"}, "values": {"lines_allowed_by_symmetry": 2, "strongest_line_cm-1": null, "strongest_line_percent_of_area": null, "strongest_line_efficiency_1e-9_per_cm_per_sr": null, "total_efficiency_1e-9_per_cm_per_sr": null, "lines": [{"frequency_cm-1": 208, "symmetry": "Eg", "kinetic_energy_and_motion": "Sc 100%"}, {"frequency_cm-1": 344, "symmetry": "A1g", "kinetic_energy_and_motion": "Sc 100%"}], "optical_modes_by_where_symmetry_allows_them": {"Raman": "A1g + Eg", "infrared": "A2u + Eu"}}, "ground_state": {"method": "r²SCAN", "program": "dft", "energy_above_hull_meV_per_atom": 26, "magnetic_order": "antiferromagnetic"}, "notes_on_the_results": {"notes": ["In r²SCAN the crystal has no gap, so any laser would be in resonance.", "A separate calculation of its harmonic spectrum, by frozen waves, found no imaginary mode at its own wavevectors.", "The remaining notes are on the crystal's structure and ground state.", "The crystal lies 26 meV per atom above another structure of this formula, one built by analogy with a form of Lu₂C, in space group R-3m.", "Only some starts reach its moments, and DFT often gives such a metal moments that the real one lacks, so this one's may not be real."]}, "run_times": {"this_property": ["r²SCAN finite-difference Γ-point phonons with their ground state (6 atoms, 972 k-points, spin-polarised): 2.9 min on 16 vCPUs (AMD EPYC)."]}}